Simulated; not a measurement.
{"formula": "Cu5O2(SeO3)2Cl2", "space_group": "P2_1/c", "property": "electric field gradients and quadrupole couplings", "method": {"name": "r²SCAN+U (U = 3 eV on Cu)", "program": "dft", "known_error": "In our tests on 74 crystals, none a known magnet or with a U, 83 quadrupole couplings lay typically 10% from the measured ones, but small ones can be far off, and in four salts with nearly degenerate d orbitals Fe's Mössbauer splittings were mostly 1.6 to 3 times too large."}, "notes": ["The gradients are for atoms at rest. Vzz is the tensor's principal value of largest size. A coupling is the size of eQVzz/h, for the isotope's tabulated quadrupole moment Q (Stone, IAEA, INDC(NDS)-0833, 2021). A site's number counts its element's sites in the structure's order.", "The gradients are those of the magnetic state, whose order, uneven filling of the orbitals or slight distortion can give a site a gradient or an asymmetry that the structure's symmetry forbids. Where it makes a site's atoms differ, the largest is given. An NQR line leaves out the hyperfine field of that order, which would split it.", "The remaining notes are on the crystal's structure and ground state.", "In our tests on ten oxides and oxychlorides of divalent Cu, the gap in r²SCAN with a U missed measured ones by 0.4 eV on average, and was from 1.0 too narrow to 0.4 too wide.", "r²SCAN+U can choose the wrong magnetic order, or give one to a crystal that really has none."], "caution": "Some of these results are doubtful; see the notes after them.", "values": {"sites": {"Cu1": {"Vzz_1e21_V_per_m2": -13.3, "asymmetry": 0.15, "Vzz_axis": "at 90° to its shortest bond (to O)", "isotope": "63Cu", "quadrupole_coupling_size_MHz": 70.6, "highest_NQR_line_MHz": 35.5}, "Cu2": {"Vzz_1e21_V_per_m2": -15.7, "asymmetry": 0.11, "Vzz_axis": "at 80° to its shortest bond (to O)", "isotope": "63Cu", "quadrupole_coupling_size_MHz": 83.6, "highest_NQR_line_MHz": 41.9}, "Cu3": {"Vzz_1e21_V_per_m2": -14.2, "asymmetry": 0.2, "Vzz_axis": "at 85° to its shortest bond (to O)", "isotope": "63Cu", "quadrupole_coupling_size_MHz": 75.6, "highest_NQR_line_MHz": 38.1}, "Se": {"Vzz_1e21_V_per_m2": -37.4, "asymmetry": 0.06}, "Cl": {"Vzz_1e21_V_per_m2": 8.64, "asymmetry": 0.85, "isotope": "35Cl", "quadrupole_coupling_size_MHz": 17.1, "highest_NQR_line_MHz": 9.51}, "O1": {"Vzz_1e21_V_per_m2": 3.13, "asymmetry": 0.22, "isotope": "17O", "quadrupole_coupling_size_MHz": 1.94, "highest_NQR_line_MHz": 0.575}, "O2": {"Vzz_1e21_V_per_m2": 13.2, "asymmetry": 0.61, "isotope": "17O", "quadrupole_coupling_size_MHz": 8.2, "highest_NQR_line_MHz": 2.31}, "O3": {"Vzz_1e21_V_per_m2": 14.0, "asymmetry": 0.32, "isotope": "17O", "quadrupole_coupling_size_MHz": 8.66, "highest_NQR_line_MHz": 2.55}, "O4": {"Vzz_1e21_V_per_m2": 13.4, "asymmetry": 0.64, "isotope": "17O", "quadrupole_coupling_size_MHz": 8.28, "highest_NQR_line_MHz": 2.33}}}, "structure": {"cell": {"a": 6.065, "b": 13.751, "c": 5.605, "beta": 95.6}, "sites": [["Cu", "2a", 0, 0, 0], ["Cu", "4e", 0.0711, 0.1892, 0.4494], ["Cu", "4e", 0.2401, 0.5036, 0.011], ["Se", "4e", 0.4382, 0.1347, 0.1009], ["Cl", "4e", 0.1668, 0.6742, 0.7636], ["O", "4e", 0.0043, 0.5615, 0.1801], ["O", "4e", 0.2523, 0.2216, 0.1848], ["O", "4e", 0.2772, 0.0579, 0.9265], ["O", "4e", 0.4737, 0.0731, 0.3691]], "relaxed_in": "r²SCAN+U (U = 3 eV on Cu)", "starting_structure": "a measured one from the Crystallography Open Database"}, "ground_state": {"method": "r²SCAN+U", "program": "dft", "energy_above_hull_meV_per_atom": 0, "magnetic_order": "antiferromagnetic"}, "notes_on_the_results": {"notes": ["By Löwdin's projections, Cu1's d orbitals hold 9.27 electrons, and dxy + dx²−y² − (dxz + dyz)/2 − dz² is −0.64, with z along the axis of Vzz; Cu2's d orbitals hold 9.32 electrons, and dxy + dx²−y² − (dxz + dyz)/2 − dz² is −0.61, with z along the axis of Vzz; Cu3's d orbitals hold 9.30 electrons, and dxy + dx²−y² − (dxz + dyz)/2 − dz² is −0.62, with z along the axis of Vzz. These counts move charge from anions to cations, so they compare only between sites with like neighbours, and to about 0.03 electron. A positive imbalance makes Vzz more positive, but uneven p orbitals, which aren't counted, often outweigh it.", "Where the asymmetry is near 1, Vzz's sign and axis say little.", "The remaining notes are on the crystal's structure and ground state.", "The electrons with a U may settle in several states, and this is the lowest that a search found in this cell."]}, "run_times": {"this_property": ["r²SCAN+U single point with electric field gradients (68 atoms, 48 k-points, spin-polarised): 7.6 min on 16 vCPUs (AMD EPYC).", "r²SCAN+U single point (68 atoms, 48 k-points, spin-polarised): 8.7 min on 16 vCPUs (AMD EPYC).", "Together these used 4.3 vCPU-hours."]}}